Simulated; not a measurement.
{"formula": "CaTi(SO4)3", "space_group": "R3c", "property": "Seebeck coefficient against doping and temperature", "of": {"carriers": "holes"}, "method": {"name": "Boltzmann equation at a constant relaxation time, on r²SCAN's bands with spin–orbit coupling", "program": "The DFT code and BoltzTraP2 26.3.1", "known_error": "In our only tests with gaps over 1 eV in r²SCAN, on three oxides and TiCoSb, whose gaps reach 2.2 eV, it fell short of all 14 measured coefficients, typically by a third."}, "notes": ["BoltzTraP2 interpolated the bands from 16 k-points that symmetry leaves distinct, and misses further points near the edges by about 2 meV.", "Each mass is that of one parabolic band with as many holes and the same conductivity or Seebeck coefficient.", "The values without an axis are for grains of all orientations side by side.", "While one sign of carrier conducts, the coefficient depends on how the relaxation time changes with energy, and not on its length. The second set of values has scattering in proportion to the density of states, which in doped crystals missed measurements by more, nearly always falling short, and sometimes had the wrong sign.", "Doping only moves the Fermi level in the static crystal's bands, which is crude at 10²¹ per cm³. Phonon drag and polarons are left out, and whether the crystal can be so doped or so heated isn't calculated.", "The remaining notes are on the crystal's structure and ground state.", "The gap in r²SCAN is typically 20 to 30% too narrow, by our tests."], "caution": "Some of these results are doubtful; see the notes after them.", "values": {"net_doping_per_cm3": [1e+18, 1e+19, 1e+20, 1e+21], "seebeck_coefficient_microvolt_per_K": {"300 K": [767, 569, 370, 172], "600 K": [800, 601, 403, 200], "900 K": [827, 628, 430, 230]}, "seebeck_coefficient_with_scattering_by_density_of_states_microvolt_per_K": {"300 K": [726, 528, 332, 152], "600 K": [792, 593, 395, 196], "900 K": [822, 624, 426, 226]}, "seebeck_coefficient_by_axis_microvolt_per_K": {"a": {"300 K": [752, 554, 356, 158], "600 K": [800, 602, 403, 203], "900 K": [836, 638, 440, 242]}, "c": {"300 K": [776, 578, 379, 179], "600 K": [800, 601, 402, 199], "900 K": [821, 623, 424, 223]}}, "conductivity_over_relaxation_time_1e18_per_ohm_m_s": {"300 K": [0.0025, 0.025, 0.24, 2.2], "600 K": [0.0015, 0.015, 0.14, 1.3], "900 K": [0.00098, 0.0098, 0.098, 0.91]}, "conductivity_over_relaxation_time_by_axis_1e18_per_ohm_m_s": {"a": {"300 K": [0.0014, 0.014, 0.14, 1.2], "600 K": [0.00076, 0.0076, 0.076, 0.68], "900 K": [0.00053, 0.0053, 0.053, 0.49]}, "c": {"300 K": [0.0046, 0.046, 0.46, 4.2], "600 K": [0.0028, 0.028, 0.28, 2.6], "900 K": [0.0019, 0.019, 0.19, 1.7]}}, "fermi_level_below_the_valence_band_top_eV": {"300 K": [-0.18, -0.12, -0.06, 0.01], "600 K": [-0.41, -0.29, -0.17, -0.04], "900 K": [-0.65, -0.47, -0.29, -0.11]}, "conductivity_mass_in_electron_masses": {"300 K": [11, 11, 12, 13], "600 K": [19, 19, 20, 21], "900 K": [29, 29, 29, 31]}, "seebeck_mass_in_electron_masses": {"300 K": [8.3, 8.3, 8.3, 7.5], "600 K": [5.4, 5.4, 5.3, 4.8], "900 K": [4.4, 4.4, 4.4, 4.1]}, "highest_power_factor_over_relaxation_time_1e10_W_per_m_K2_s": {"300 K": 6.5, "600 K": 5.3, "900 K": 4.8}, "doping_at_that_power_factor_per_cm3": {"300 K": 8e+20, "600 K": 1e+21, "900 K": 1e+21}, "seebeck_coefficient_at_that_power_factor_microvolt_per_K": {"300 K": 192, "600 K": 200, "900 K": 230}, "gap_of_these_bands_eV": 2.81}, "structure": {"cell": {"a": 8.645, "c": 23.01}, "sites": [["Ca", "6a", 0, 0, -0.0001], ["Ti", "6a", 0, 0, 0.2135], ["S", "18b", 0.0842, 0.3671, 0.282], ["O", "18b", 0.0292, 0.207, 0.5674], ["O", "18b", 0.0299, 0.2696, 0.9712], ["O", "18b", 0.1026, 0.21, 0.2629], ["O", "18b", 0.2201, 0.4518, 0.3302]], "relaxed_in": "r²SCAN", "starting_structure": "a calculated one from the Materials Project"}, "ground_state": {"method": "r²SCAN", "program": "dft", "energy_above_hull_meV_per_atom": 0, "magnetic_order": "none"}, "notes_on_the_results": {"notes": ["The holes are so heavy that they may hop rather than move in bands, which the calculation assumes.", "The bands have a gap of 2.81 eV, against a gap of 2.82 eV without spin–orbit coupling.", "Within 0.3 eV of their top, the valence bands have maxima at Γ (one valley, shared by 2 bands), at the zone-boundary point k = (0, 0.5, 1) (one valley, 0.17 eV lower), at the zone-boundary point k = (0, 0, 1.5) (one valley, 0.19 eV lower), at the zone-boundary point k = (0, 0.5, 1) (one valley, 0.24 eV lower) and further off at other points. Here k is in the reciprocal axes of the conventional cell. Valleys with a barrier of under 15 meV between them count as one.", "The highest power factor is sought among the dopings of 10¹⁷ to 10²¹ per cm³ that give the coefficient the carriers' own sign, and leave the Fermi level within 0.5 eV of the gap. At 600 and 900 K it is still rising at one of those limits."]}, "run_times": {"this_property": ["r²SCAN+SOC single point with band energies, 2 runs (34 atoms, 25 k-points): 72 s (bands at 28 k-points) and 81 s (bands at 16 k-points) on 16 vCPUs (Intel Xeon).", "BoltzTraP2, band interpolation and Boltzmann transport (34 atoms, 48 bands, 16 irreducible k-points): 7 s on 4 vCPUs (Intel Xeon).", "BoltzTraP2, band interpolation and search for valleys (34 atoms, 48 bands, 16 irreducible k-points): 3 s on 4 vCPUs (Intel Xeon).", "Together these used 41 vCPU-minutes."]}}